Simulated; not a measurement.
{"material": "amorphous Al₅₇La₃₄Lu₉ oxynitride with 17% N", "family": "amorphous high-κ oxides", "design": {"base": "Al", "second": "Lu", "second_percent": 9, "third": "La", "third_percent": 34, "fourth": null, "fourth_percent": 0, "nitrogen": 17}, "nominal_atomic_percent": {"Al": 23.92, "La": 14.27, "Lu": 3.78, "N": 9.86, "O": 48.16}, "method": "One cell of this glass, which learned potentials quenched from the melt and DFT then relaxed. One cell's values scatter about the glass's. Springs kept the hot anions from pairing. So fast a quench leaves more disorder than a real glass has, and the composition may really crystallise or unmix. VASP then calculated the cells in r²SCAN+rVV10 at one k-point, without spin. A cell counts as relaxed if no force is over 0.15 eV/Å. A learned potential proposes how the ions follow a strain or a field, and directions in which it slides are pinned. That can leave one cell's modulus a fifth too high. The moduli are Voigt's averages, an upper bound. Neighbours are counted within 1.32 times the cation's usual distance to its three nearest anions, and their means are over the cations. The mean bond length averages each kind of bond's median. The formation energy is from the elements' crystals and molecules, whose runs had their own cutoff and k-meshes, with no correction. The electrons' responses are plain r²SCAN's. The spectrum is of independent electrons on a finer mesh, with the empty bands raised by HSE06's shift. Tauc's line is fitted where α is 30,000 to 200,000 per cm, and no gap is given where it ends well below the cells' lowest transitions. The index is at 633 nm, from ε∞ in a finite field, with that spectrum's dispersion.", "check_against_measurements": {"summary": "Against measurements on dense films and bulk glasses of oxides and oxynitrides, this method's mean error, and its root-mean-square error in a change, were: density 1% low and 5% (45 cases); Young's modulus 18% low and 21% (29 cases); index 1% high and 3% (34 cases); dielectric constant κ 3% low and 37% (76 cases); Tauc gap 13% low and 23% (31 cases, and 1 with no value). Over amorphous materials of all sorts, they were 1% high and 2% for 50 bond lengths, and 1% high and 13% for 53 coordination numbers. No formation energy or thermal conductivity was compared.", "properties": {"density": {"bar": "met", "least_change_taken_as_resolved": "12%"}, "Young's modulus": {"bar": "missed, with an error in a change of 21% (23% among films), against a bar of 11% and 64% for predicting no change", "least_change_taken_as_resolved": "26%"}, "refractive index": {"bar": "missed, with an error in a change of 4.1% among films, against a bar of 3.5% and 19% for predicting no change", "least_change_taken_as_resolved": "7%"}, "dielectric constant κ": {"bar": "missed, with an error in a change of 37% (45% among films), against a bar of 15% and 90% for predicting no change", "least_change_taken_as_resolved": "57%"}, "Tauc gap": {"bar": "missed, with an error in a change of 23%, against a bar of 9% and 39% for predicting no change", "least_change_taken_as_resolved": "26%"}, "mean bond length": {"bar": "missed, with an error in a change of 2.7% among films, against a bar of 2% and 22% for predicting no change", "least_change_taken_as_resolved": "4%"}, "mean coordination number": {"bar": "missed, with an error in a change of 13% (15% among films), against a bar of 10% and 69% for predicting no change", "least_change_taken_as_resolved": "17%"}}}, "known_limit": "In the comparison with measurements, five of nine films with much La or Zr had a calculated κ of 1.6 to 1.8 times the measured one, though two of LaLuO₃ had a third too little. So a rise in κ that comes from adding either may not be real.", "atoms_in_the_cell": {"Al": 24, "La": 14, "Lu": 4, "N": 10, "O": 48}, "density_g_per_cm3": 5.059, "youngs_modulus_gpa": 118.987, "mean_coordination": 5.238, "mean_bond_length_angstrom": 2.18, "formation_energy_ev_per_atom": -3.084, "static_dielectric_constant": 15.699, "refractive_index": 1.953, "tauc_gap_ev": 4.389, "bulk_modulus_gpa": 98.144, "shear_modulus_gpa": 45.837, "electronic_dielectric_constant": 3.696, "hse06_gap_between_levels_at_gamma_ev": 3.769, "failures": [], "structure_from_the_learned_potential": {"cubic_cell_side_angstrom": 11.137, "positions_angstrom": {"Al": [[7.215, 9.469, 10.51], [10.037, 5.871, 10.763], [7.492, 4.875, 5.591], [6.24, 1.647, 9.175], [6.306, 7.739, 1.808], [5.314, 7.802, 9.524], [10.906, 1.364, 2.324], [0.699, 6.634, 2.642], [6.386, 10.221, 7.956], [0.94, 10.863, 11.01], [10.005, 2.68, 5.023], [7.13, 7.409, 7.183], [3.067, 5.205, 1.72], [0.186, 1.382, 7.641], [5.753, 4.691, 3.176], [3.444, 5.507, 9.47], [0.43, 5.667, 8.756], [3.391, 2.591, 3.048], [3.432, 2.408, 8.332], [6.122, 10.571, 2.309], [8.499, 0.219, 3.777], [9.003, 0.622, 6.863], [4.035, 1.042, 0.221], [0.81, 3.837, 3.286]], "La": [[2.352, 4.476, 6.205], [2.183, 8.009, 10.97], [8.763, 0.916, 11.132], [0.371, 9.625, 4.98], [8.624, 3.88, 8.479], [5.921, 1.562, 5.654], [9.985, 8.939, 8.421], [2.406, 0.871, 5.587], [9.773, 8.924, 1.688], [5.999, 4.511, 11.046], [4.106, 7.8, 4.239], [8.903, 5.116, 2.3], [10.246, 6.34, 5.73], [1.597, 3.072, 10.803]], "Lu": [[7.578, 8.198, 4.402], [2.659, 10.826, 2.363], [3.13, 10.685, 8.721], [2.436, 7.937, 7.492]], "N": [[5.848, 8.959, 3.086], [1.944, 6.534, 9.116], [0.061, 1.25, 0.44], [3.604, 4.989, 0.055], [3.746, 8.678, 9.296], [1.816, 1.478, 8.397], [10.718, 6.601, 1.152], [6.797, 8.549, 8.649], [4.518, 1.881, 9.785], [10.39, 2.95, 3.23]], "O": [[6.843, 2.39, 7.665], [8.966, 3.881, 5.838], [2.121, 3.089, 4.184], [10.134, 6.693, 9.175], [9.368, 0.5, 2.288], [6.807, 0.51, 3.563], [6.027, 7.741, 5.828], [3.08, 1.977, 1.431], [2.632, 9.61, 4.049], [0.514, 5.411, 3.982], [8.145, 6.028, 4.416], [6.816, 11.083, 9.54], [8.68, 7.975, 6.462], [4.099, 4.185, 2.844], [10.971, 4.471, 9.99], [3.857, 2.468, 6.585], [11.038, 7.877, 3.635], [8.428, 5.199, 10.994], [0.95, 0.545, 3.392], [5.475, 6.306, 2.484], [4.001, 1.208, 3.932], [2.321, 10.009, 6.843], [6.123, 4.12, 4.811], [9.025, 9.594, 10.492], [10.585, 10.924, 6.978], [8.024, 7.48, 2.183], [2.998, 4.085, 8.533], [0.248, 2.233, 6.062], [0.821, 9.704, 9.664], [6.881, 4.026, 2.03], [7.596, 10.798, 6.84], [2.695, 11.121, 10.917], [9.074, 9.728, 4.056], [4.746, 11.121, 1.399], [2.459, 6.787, 2.31], [0.246, 4.939, 7.194], [1.528, 4.259, 1.761], [9.619, 1.712, 8.207], [6.12, 8.085, 0.047], [4.959, 11.119, 7.453], [3.064, 6.586, 6.004], [7.313, 10.367, 0.984], [1.047, 9.701, 1.267], [7.468, 5.623, 7.203], [7.345, 2.617, 10.226], [0.381, 8.005, 6.758], [5.139, 6.067, 9.227], [8.925, 1.256, 5.185]]}}, "structure_relaxed_by_dft": {"cubic_cell_side_angstrom": 11.13, "positions_angstrom": {"Al": [[7.215, 9.453, 10.496], [10.021, 5.897, 10.761], [7.482, 4.854, 5.602], [6.247, 1.653, 9.168], [6.307, 7.728, 1.816], [5.314, 7.79, 9.534], [10.903, 1.357, 2.306], [0.697, 6.644, 2.655], [6.394, 10.212, 7.946], [0.93, 10.843, 10.989], [10.002, 2.689, 5.008], [7.104, 7.392, 7.206], [3.08, 5.201, 1.73], [0.194, 1.394, 7.635], [5.766, 4.675, 3.189], [3.461, 5.513, 9.451], [0.414, 5.657, 8.758], [3.399, 2.588, 3.045], [3.44, 2.41, 8.327], [6.121, 10.571, 2.305], [8.504, 0.239, 3.778], [8.993, 0.641, 6.857], [4.034, 1.052, 0.215], [0.811, 3.826, 3.267]], "La": [[2.307, 4.442, 6.223], [2.158, 7.955, 10.973], [8.749, 0.916, 11.118], [0.386, 9.605, 4.969], [8.646, 3.886, 8.477], [5.912, 1.563, 5.649], [9.964, 8.951, 8.384], [2.397, 0.874, 5.577], [9.755, 8.94, 1.696], [6.026, 4.567, 11.056], [4.1, 7.785, 4.236], [8.915, 5.132, 2.322], [10.226, 6.338, 5.734], [1.59, 3.069, 10.783]], "Lu": [[7.567, 8.211, 4.42], [2.668, 10.803, 2.34], [3.133, 10.677, 8.721], [2.427, 7.922, 7.481]], "N": [[5.823, 8.957, 3.077], [1.937, 6.512, 9.097], [0.055, 1.252, 0.423], [3.628, 5.075, 0.06], [3.741, 8.66, 9.312], [1.822, 1.492, 8.39], [10.747, 6.621, 1.137], [6.796, 8.546, 8.669], [4.511, 1.85, 9.758], [10.379, 2.938, 3.205]], "O": [[6.866, 2.374, 7.653], [8.97, 3.889, 5.828], [2.132, 3.103, 4.176], [10.126, 6.7, 9.163], [9.368, 0.489, 2.278], [6.809, 0.506, 3.561], [5.999, 7.744, 5.857], [3.083, 1.988, 1.425], [2.615, 9.56, 4.025], [0.465, 5.393, 3.956], [8.112, 6.022, 4.43], [6.811, 11.08, 9.531], [8.656, 7.963, 6.482], [4.122, 4.171, 2.827], [10.933, 4.47, 9.995], [3.853, 2.473, 6.587], [10.986, 7.854, 3.644], [8.411, 5.224, 10.99], [0.96, 0.546, 3.373], [5.484, 6.294, 2.503], [4.007, 1.208, 3.935], [2.32, 10.004, 6.817], [6.123, 4.085, 4.82], [9.029, 9.597, 10.473], [10.585, 10.938, 6.951], [8.022, 7.468, 2.201], [2.994, 4.078, 8.554], [0.26, 2.249, 6.046], [0.823, 9.702, 9.627], [6.906, 4.026, 2.039], [7.622, 10.761, 6.84], [2.684, 11.115, 10.935], [9.069, 9.742, 4.068], [4.76, 0.009, 1.391], [2.461, 6.773, 2.342], [0.191, 4.909, 7.213], [1.554, 4.245, 1.756], [9.622, 1.716, 8.211], [6.131, 8.051, 0.055], [4.967, 11.103, 7.429], [3.02, 6.552, 5.968], [7.32, 10.333, 0.989], [1.016, 9.674, 1.252], [7.467, 5.61, 7.21], [7.337, 2.637, 10.221], [0.366, 8.002, 6.743], [5.149, 6.065, 9.174], [8.908, 1.278, 5.182]]}}, "run_times": ["melt and quench on the learned potential PET-MAD-S 1.6 (with VASP's single points, to correct its pressure), 6 runs (98 to 100 atoms): 7,310 to 9,673 s each on 4 vCPUs (AMD EPYC).", "r²SCAN+rVV10 relaxation in VASP, 6 runs (98 to 100 atoms): 1,185 to 2,424 s each on 16 vCPUs (AMD EPYC, Intel Xeon).", "r²SCAN response to a field in VASP, 4 runs (100 atoms): 2,470 to 4,573 s each on 16 vCPUs (AMD EPYC).", "r²SCAN+rVV10 force constants in VASP, 4 runs (100 atoms): 830 to 1,691 s each on 16 vCPUs (AMD EPYC, Intel Xeon).", "r²SCAN+rVV10 elastic constants in VASP, 6 runs (98 to 100 atoms): 1,178 to 3,973 s each on 16 vCPUs (AMD EPYC, Intel Xeon).", "HSE06 levels in VASP, 4 runs (100 atoms): 282 to 778 s each on 16 vCPUs (AMD EPYC, Intel Xeon).", "r²SCAN optical spectrum in VASP, 4 runs (100 atoms): 1,001 to 2,593 s each on 16 vCPUs (AMD EPYC, Intel Xeon)."]}